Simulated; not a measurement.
{"formula": "BiAsTe3", "space_group": "P2_1/m", "property": "Seebeck coefficient against doping and temperature", "of": {"carriers": "holes"}, "method": {"name": "Boltzmann equation at a constant relaxation time, on HSE06's bands with spin–orbit coupling, as our own script fitted them to its levels and r²SCAN's", "program": "The DFT code and BoltzTraP2 26.3.1", "known_error": "In our tests on 16 doped crystals with gaps under 1 eV in r²SCAN, it missed 66 measured coefficients by 20 μV/K in the median, and nine in ten by under 70. Our checks add no k-points between the lines that a note describes, so a value can occasionally be off by several times what they show, above all where many bands cross near an edge, as in a supercell."}, "notes": ["The undoped values hang on the gap, and the coefficient above all on the assumption that electrons and holes have the same relaxation time. At 300 K they hold only for a perfect crystal, since a real one's defects can outnumber so few carriers.", "Each mass is that of one parabolic band with as many holes and the same conductivity or Seebeck coefficient. Those are of the holes alone, and count the undoped crystal's own among them.", "The values without an axis are for grains of all orientations side by side. In so low a symmetry the axes are the conductivity's principal ones, which are found anew at each doping and temperature.", "While one sign of carrier conducts, the coefficient depends on how the relaxation time changes with energy, and not on its length. The second set of values has scattering in proportion to the density of states, which in doped crystals missed measurements by more, nearly always falling short, and sometimes had the wrong sign.", "The highest power factor is sought among the dopings of 10¹⁷ to 10²¹ per cm³ that give the coefficient the carriers' own sign, and leave the Fermi level within 0.5 eV of the gap.", "Doping only moves the Fermi level in the static crystal's bands, which is crude at 10²¹ per cm³. Phonon drag and polarons are left out, and whether the crystal can be so doped or so heated isn't calculated.", "The remaining notes are on the crystal's structure and ground state.", "The ground state's two gaps alone don't show whether spin–orbit coupling has inverted the bands.", "Without spin–orbit coupling, the gap in r²SCAN+rVV10 of a compound of Pb, Bi or Po can be far wider than the real one, as it is in PbTe and Bi₂Te₃.", "With spin–orbit coupling a gap in r²SCAN+rVV10 is usually too narrow, unless the bands are inverted, so it needn't be nearer the real one than the gap without."], "caution": "Some of these results are doubtful; see the notes after them.", "structure": {"cell": {"a": 7.166, "b": 4.177, "c": 11.136, "beta": 99.86}, "sites": [["Bi", "2e", 0.1469, 0.25, 0.1446], ["As", "2e", 0.2701, 0.25, 0.4955], ["Te", "2e", 0.5454, 0.25, 0.3511], ["Te", "2e", 0.7371, 0.25, 0.0292], ["Te", "2e", 0.9538, 0.25, 0.6544]], "relaxed_in": "r²SCAN+rVV10", "starting_structure": "a calculated one from the Alexandria database"}, "values": {"net_doping_per_cm3": [1e+18, 1e+19, 1e+20, 1e+21], "seebeck_coefficient_microvolt_per_K": {"300 K": [564, 369, 190, 64], "600 K": [-16, 354, 279, 104], "900 K": [-72, -6, 264, 138]}, "seebeck_coefficient_with_scattering_by_density_of_states_microvolt_per_K": {"300 K": [492, 297, 112, 24], "600 K": [-229, 169, 201, 60], "900 K": [-214, -186, 121, 92]}, "seebeck_coefficient_by_axis_microvolt_per_K": {"best conducting": {"300 K": [550, 354, 173, 63], "600 K": [14, 372, 263, 105], "900 K": [-59, 9, 271, 141]}, "second": {"300 K": [570, 374, 194, 55], "600 K": [-26, 368, 282, 95], "900 K": [-130, -45, 272, 131]}, "third": {"300 K": [625, 432, 251, 84], "600 K": [-54, 269, 316, 118], "900 K": [8, 31, 231, 146]}}, "conductivity_over_relaxation_time_1e18_per_ohm_m_s": {"300 K": [0.048, 0.47, 4.4, 31], "600 K": [0.26, 0.41, 3.3, 25], "900 K": [1.6, 1.5, 2.9, 21]}, "conductivity_over_relaxation_time_by_axis_1e18_per_ohm_m_s": {"best conducting": {"300 K": [0.072, 0.71, 6.3, 40], "600 K": [0.3, 0.52, 4.2, 32], "900 K": [1.9, 1.9, 3.7, 27]}, "second": {"300 K": [0.059, 0.58, 5.5, 35], "600 K": [0.3, 0.52, 4.2, 29], "900 K": [1.8, 1.7, 3.4, 24]}, "third": {"300 K": [0.012, 0.13, 1.4, 17], "600 K": [0.17, 0.2, 1.5, 14], "900 K": [1.0, 0.99, 1.5, 12]}}, "undoped_seebeck_coefficient_microvolt_per_K": {"300 K": -97, "600 K": -92, "900 K": -79}, "undoped_seebeck_coefficient_with_scattering_by_density_of_states_microvolt_per_K": {"300 K": -327, "600 K": -271, "900 K": -217}, "undoped_seebeck_coefficient_by_axis_microvolt_per_K": {"best conducting": {"300 K": 10, "600 K": -65, "900 K": -67}, "second": {"300 K": -19, "600 K": -128, "900 K": -138}, "third": {"300 K": -435, "600 K": -75, "900 K": 4}}, "undoped_conductivity_over_relaxation_time_1e18_per_ohm_m_s": {"300 K": 0.0019, "600 K": 0.26, "900 K": 1.6}, "undoped_conductivity_over_relaxation_time_by_axis_1e18_per_ohm_m_s": {"best conducting": {"300 K": 0.0024, "600 K": 0.31, "900 K": 1.9}, "second": {"300 K": 0.0022, "600 K": 0.31, "900 K": 1.8}, "third": {"300 K": 0.0013, "600 K": 0.17, "900 K": 1.0}}, "undoped_carriers_of_each_sign_per_cm3": {"300 K": 1.8e+16, "600 K": 2.9e+18, "900 K": 2.1e+19}, "fermi_level_below_the_valence_band_top_eV": {"300 K": [-0.1, -0.04, 0.03, 0.14], "600 K": [-0.22, -0.16, -0.04, 0.12], "900 K": [-0.24, -0.23, -0.12, 0.09]}, "conductivity_mass_in_electron_masses": {"300 K": [0.59, 0.6, 0.64, 0.92], "600 K": [0.82, 0.82, 0.85, 1.1], "900 K": [1.1, 1.1, 1.1, 1.3]}, "seebeck_mass_in_electron_masses": {"300 K": [1.7, 1.8, 1.9, 2.2], "600 K": [2.0, 2.0, 2.0, 1.9], "900 K": [1.9, null, 1.9, 1.8]}, "highest_power_factor_over_relaxation_time_1e10_W_per_m_K2_s": {"300 K": 19, "600 K": 35, "900 K": 43}, "doping_at_that_power_factor_per_cm3": {"300 K": 4e+20, "600 K": 4e+20, "900 K": 6e+20}, "seebeck_coefficient_at_that_power_factor_microvolt_per_K": {"300 K": 116, "600 K": 172, "900 K": 176}, "gap_of_these_bands_eV": 0.4}, "ground_state": {"method": "r²SCAN+rVV10", "program": "dft", "energy_above_hull_meV_per_atom": 56, "magnetic_order": "none"}, "notes_on_the_results": {"notes": ["The bands are r²SCAN's, corrected by a fit to HSE06's own levels at 36 k-points. Near the edges the fit misses a point that is left out of it by about 6 meV, on average.", "The bands have a gap of 0.40 eV. HSE06 was made self-consistent on a thin k-mesh, which can widen a narrow gap by about 0.05 eV.", "Within 0.3 eV of their top, the valence bands have maxima at a point near k = (0, 0.26, 0) (2 valleys), at a point near k = (0.13, 0.05, 0) (4 valleys, 0.08 eV lower), at a point near k = (0.3, 0.07, 0.42) (4 valleys, 0.10 eV lower), at a point near k = (0, 0.2, 0.5) (2 valleys, 0.27 eV lower) and further off at other points. Here k is in the reciprocal axes of the conventional cell. Valleys with a barrier of under 15 meV between them count as one. Where two bands cross, the interpolation can make the crossing look like a valley.", "The sums count the calculated bands' states within 1.2 eV of the band edges, with BoltzTraP2's limit on the Fermi function's argument (fd._FD_XMAX) set to 60. For the second set, our script finds the mean squared velocity at each energy in bins of 0.005 meV, on up to eight randomly shifted k-meshes.", "BoltzTraP2 interpolated the bands from 1,512 k-points that symmetry leaves distinct, and misses further points near the edges by about 1 meV. The crystal's lattice planes lie up to 11.0 Å apart, so each k-point near a band edge was put on a line of 12 across the zone, at right angles to those planes. As a check, the sums were repeated with lines of half as many, and with a Fourier series that is smoother from one line to the next, each time with other random shifts. That changes the given tables of Seebeck coefficients and conductivities by 2% or less, with a coefficient's size taken as at least 86 μV/K and at most 500. A Seebeck mass is also null where the coefficient is under 10 μV/K in size.", "The undoped crystal's own electrons and holes change the coefficient by 10 μV/K or more up to 10¹⁹ per cm³ at 600 K and up to 10²⁰ at 900 K, and the second set's often at heavier doping and lower temperature too. Those values, of which some even have their sign reversed, hang on the gap, and on giving electrons and holes the same relaxation time."]}, "run_times": {"this_property": ["r²SCAN single point, 2 runs (10 atoms): 8 s (30 k-points) and 18 s (126 k-points) on 4 vCPUs (AMD EPYC).", "r²SCAN single point with band energies, 3 runs (10 atoms, 72 k-points): from 9 s (bands at 51 k-points) to 24 s (bands at 149 k-points) on 16 vCPUs (AMD EPYC), summing to 44 s.", "r²SCAN+SOC single point with band energies, 22 runs (10 atoms, 60 k-points): from 8 s (bands at 6 k-points) to 4.0 min (bands at 88 k-points) on 16 vCPUs, summing to 28 min.", "Gaussian-process model of a hybrid's correction to the bands, 3 runs: 2 to 3 s each on 4 vCPUs (AMD EPYC), summing to 8 s.", "HSE06+SOC single point with band energies, 2 runs (10 atoms, 12 k-points, light settings): 2.9 min (bands at 12 k-points) and 3.6 min (bands at 18 k-points) on 16 vCPUs.", "BoltzTraP2, band interpolation and Boltzmann transport, 3 runs (10 atoms, 9 bands): from 30 s to 69 s (both of those: 1,512 irreducible k-points) on 4 vCPUs (AMD EPYC), summing to 2.5 min.", "BoltzTraP2, band interpolation and search for valleys (10 atoms, 9 bands, 545 irreducible k-points): 21 s on 4 vCPUs (AMD EPYC).", "Together these used 9.6 vCPU-hours."]}}